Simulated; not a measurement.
{"formula": "Sr3B6O11F2", "space_group": "P2_1", "property": "point defect", "of": {"defect": "B vacancy", "site": ["B", "2a", 0.1044, 0.8607, 0.9369]}, "method": {"name": "r²SCAN supercell at one k-point, searched from several starting structures in PBEsol, corrected for its size, and set against HSE06's band edges", "program": "VASP 6.6.1, with our DFT code for the band edges and the permittivity, and pydefect 0.10.1 for the correction"}, "notes": ["At a charge of −1 or above, the vacancy's holes can bond the anions around it in many ways. So further starting structures brought those anions together, or moved one towards the empty site. The most promising new structures, if any, were also relaxed in r²SCAN, and count where it finds them clearly lower. A still lower one isn't ruled out.", "The remaining notes are on the crystal's structure and ground state.", "The gap in r²SCAN is typically 20 to 30% too narrow, by our tests."], "structure": {"cell": {"a": 6.386, "b": 8.251, "c": 9.391, "beta": 101.55}, "sites": [["Sr", "2a", 0.0192, 0, 0.2369], ["Sr", "2a", 0.4354, 0.6391, 0.4683], ["Sr", "2a", 0.4536, 0.1555, 0.9474], ["B", "2a", 0.0094, 0.3154, 0.4439], ["B", "2a", 0.0698, 0.6382, 0.1436], ["B", "2a", 0.1044, 0.8607, 0.9369], ["B", "2a", 0.1078, 0.0988, 0.6272], ["B", "2a", 0.27, 0.3782, 0.2101], ["B", "2a", 0.3289, 0.8543, 0.7334], ["O", "2a", 0.0135, 0.1935, 0.7277], ["O", "2a", 0.0518, 0.4772, 0.4487], ["O", "2a", 0.0779, 0.0367, 0.9571], ["O", "2a", 0.0881, 0.292, 0.1628], ["O", "2a", 0.136, 0.7843, 0.079], ["O", "2a", 0.1622, 0.2111, 0.5148], ["O", "2a", 0.1809, 0.7518, 0.6281], ["O", "2a", 0.2726, 0.5435, 0.2003], ["O", "2a", 0.2959, 0.8265, 0.8785], ["O", "2a", 0.3075, 0.0237, 0.692], ["O", "2a", 0.4518, 0.295, 0.2727], ["F", "2a", 0.3357, 0.4404, 0.9021], ["F", "2a", 0.3722, 0.9209, 0.3884]], "relaxed_in": "r²SCAN", "starting_structure": "a measured one from the Crystallography Open Database"}, "values": {"host_band_gap_eV": 7.24, "stable_charges": [2, 1, 0, -2, -3], "transition_levels": [{"charges": "+2/+1", "above_valence_band_eV": 0.92, "below_conduction_band_eV": 6.32}, {"charges": "+1/0", "above_valence_band_eV": 2.11, "below_conduction_band_eV": 5.13}, {"charges": "0/-2", "above_valence_band_eV": 2.52, "below_conduction_band_eV": 4.73}, {"charges": "-2/-3", "above_valence_band_eV": 3.03, "below_conduction_band_eV": 4.21}], "formation_energy_with_fermi_level_at_valence_band_top_eV": {"+3": 1.93, "+2": 1.78, "+1": 2.71, "0": 4.82, "-1": 7.54, "-2": 9.85, "-3": 12.88}, "formation_energy_with_fermi_level_in_mid_gap_eV": 2.02, "growth_for_these_energies": {"favours_the_defect": "most", "chemical_potentials_from_elements_at_0_K_eV": {"B": -5.11}, "in_equilibrium_with": ["O₂ gas at 1000 K and 1 bar", "solid SrF₂ from the Materials Project", "solid SrB₂O₄ (structure by analogy)"]}, "opposite_growth": {"chemical_potentials_from_elements_at_0_K_eV": {"B": -0.15}, "in_equilibrium_with": ["solid SrF₂ from the Materials Project", "solid B₆O from the Materials Project", "solid SrB₆ from the Materials Project"], "adds_to_formation_energy_eV": 4.96}, "unpaired_electrons": {"+2": 1, "+1": 0, "0": 1, "-2": 1, "-3": 0}}, "ground_state": {"method": "r²SCAN", "program": "our DFT code", "energy_above_hull_meV_per_atom": 0, "magnetic_order": "none"}, "notes_on_the_results": {"notes": ["Charges from +3 to −3 were calculated, in a supercell of 88 atoms whose images lie 10.2 Å apart. There, at one mean-value k-point, away from Γ, VASP relaxed 58 defect structures with PBEsol, and then, with r²SCAN, the best at each charge that the defect held. A relaxation stops, often at its first step in the second functional, once it is predicted to gain under 4 meV more in the first or 8 meV in the second, and that gain is counted. One that runs out of steps may have up to 50 meV left. The size correction (after Kumagai and Oba) uses a static permittivity of 7.3 to 8.6 by axis. Of three sites it is on the one that is lowest at a charge of −3, by 0.91 and 1.59 eV in PBEsol. Its other charges were started only there, and on another site its levels may differ. Of the six sites that B has, only three were calculated.", "Aligned by the mean electrostatic potential, HSE06's valence-band top lies 0.88 eV below r²SCAN's, and its conduction-band bottom 0.27 eV above r²SCAN's, whose gap is 6.10 eV with the supercell's settings. Unless it is said below, a deep level stays put while those edges move, so its depth changes by that edge's shift.", "The level (0/−2) takes more than one electron at once (negative U), and there the charge −1 lies 0.20 eV higher.", "At a charge of −3, one O atom nearby moves 1.3 Å away from the site, and then has 2 B at 1.49 to 1.53 Å, while 2 other O atoms move 0.9 to 1.0 Å away from the site. At a charge of −2, with one unpaired electron and 66% of the atoms' spin on one O, one O atom nearby moves 1.3 Å away from the site, and then has 2 B at 1.49 to 1.54 Å, while 2 other O atoms move 0.9 to 1.0 Å away from the site. At a charge of 0, with one unpaired electron and 79% of the atoms' spin on two O, one O atom nearby moves 1.2 Å, and then has 1 O at 1.35 Å, while one other O atom moves 1.0 Å away from the site. At a charge of +1, one O atom nearby moves 1.6 Å, into the empty site, and then has 2 O at 1.44 to 1.50 Å, while one other O atom moves 1.1 Å away from the site. At a charge of +2, with one unpaired electron and 83% of the atoms' spin on two O, one O atom nearby moves 1.3 Å, into the empty site, and then has 2 O at 1.30 to 1.46 Å, while one other O atom moves 0.9 Å away from the site.", "At a charge of +3 it or the atoms near it can rearrange, but the best such structure that was found misses being stable by 0.15 eV where it comes nearest: one O atom nearby moves 1.4 Å, into the empty site, and then has 2 O at 1.36 to 1.48 Å, while one other O atom moves 1.2 Å, and 4 atoms have between them formed 3 O–O bonds of 1.36 to 1.48 Å.", "At a charge of −2 the defect can capture an electron from the conduction-band bottom, which frees 4.21 eV. Its luminescence isn't settled, since the defect has no clear centre, which the size correction needs for a change of charge with the atoms held, so these numbers are only for information. The atoms then move, by 3.5 amu^½ Å in mass-weighted distance, and give 1.33 eV to phonons, so the emission peaks at 2.88 eV. Of that relaxation, 0.45 eV is the correction for the cell's size, mostly for the ions' polarisation beyond it. The motion and its forces are only those within the cell. By the forces that set off that motion, the phonons' mean energy is 97 meV. That makes the band 0.84 eV wide at half its height in the cold, and 0.86 eV at 300 K. The classical barrier to capture and the Huang–Rhys factor are too sensitive to the small forces that were left on the initial structure to be given. Any error in HSE06's gap passes into these energies. Stiff modes rule the phonons' mean energy, and far softer ones the atoms' motion, so a Huang–Rhys factor made from that energy couldn't be trusted. The electron is taken from its band's edge, though by this method it first traps itself in this crystal, by perhaps 1.57 eV, which would lower the zero-phonon line by as much. In our tests in GaN, this method's emission peaks were 0.15 to 0.9 eV too low.", "Where this defect's charge is −2 or −3, an atom has left its site, or a carrier lies some way off, so the defect has no clear centre. The size correction's point charge is then put at whichever of several places, among the defect's parts, makes the correction largest. One point charge describes so extended a defect only roughly, so those energies and their levels are less sure.", "F₂ and O₂ are taken as no richer than at 1000 K and 1 bar, and all else is at 0 K. With the Fermi level less than 2.95 eV below the conduction-band bottom its energy is below zero, so it would form until it had pushed the Fermi level back.", "The size correction reaches 2.4 eV, so the energy at a charge of +3 and −3 is less sure. By this method, the last hole at a charge of +2 is bound hardly more deeply, if at all, than one that traps itself in the perfect crystal, which gains 1.10 eV with its self-interaction avoided. So it may belong or pass to the host, and that charge may not be stable. Only the nearest neighbours are listed, so longer bonds may be left out. HSE06 often makes so wide a gap too narrow, by a few tenths of an eV or, in the widest, by over 2 eV, so levels may lie further from one edge or both than is given, and one just inside the true gap may be missed. The edges' error also passes into the formation energies of charged states, and of those with a shallow or localised carrier."], "on_the_method": {"known_error": "This sort of defect wasn't checked systematically, but donors' levels deeper than 0.1 eV were 0.4 eV from measured ones on average, and anion vacancies' 0.6 eV; formation energies were 0.5 eV off for Schottky and Frenkel pairs, nearly all in halides, and a like calculation of neutral oxygen vacancies was 0.8 eV off."}}, "run_times": {"this_property": ["Our DFT code, r²SCAN single point (44 atoms, 24 k-points): 37 s on 4 vCPUs (Intel Xeon 6975P-C).", "Our DFT code, HSE06 single point (44 atoms, 12 k-points): 64 s on 16 vCPUs (AMD EPYC).", "Our DFT code, r²SCAN single point with band energies (44 atoms, 36 k-points, bands at 4 k-points): 10 s on 16 vCPUs (AMD EPYC).", "Our DFT code, r²SCAN DFPT Γ-point phonons, permittivity and Born charges with their ground state (44 atoms, 24 k-points, further k-points of its own for the field's response): 3.6 min on 16 vCPUs (AMD EPYC).", "pydefect, finite-size charge corrections, 70 runs: 1 to 3 s each on 4 vCPUs, summing to 2.4 min.", "Its runs, timed or not, include those on the perfect crystal, and any on an element, but not those behind its hull of competing phases."]}}